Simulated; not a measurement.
{"formula": "Sn3(PO4)F3", "space_group": "R3", "property": "shifts of the vibrations at Γ with pressure", "method": {"name": "harmonic modes at Γ, from force constants by perturbation theory in r²SCAN, in cells with 2% less and more volume, with the shape and atoms relaxed", "program": "The DFT code, with our own scripts for the modes and their slopes", "known_error": "In our tests on 14 insulators without moments, half of 62 measured slopes, all under 10 cm⁻¹ per GPa, were met within 0.4, and nine in ten within 1.1."}, "notes": ["A Grüneisen parameter is −d ln ν/d ln V, and a slope is that times the frequency over the bulk modulus, both at zero pressure and 0 K.", "In our tests, two codes' Grüneisen parameters differed by up to 0.15 for lines above 170 cm⁻¹, and mostly by up to 0.4 for those from 90 to 150, and none under 90 was compared. For a line near 90 cm⁻¹ that pressure softens fast, they were −5.9 and −4.4.", "Polar modes are taken at their transverse frequencies.", "Wavevectors q are in the reciprocal axes of the conventional cell.", "The values leave out spin–orbit coupling.", "The remaining notes are on the crystal's structure and ground state.", "The gap in r²SCAN is typically 20 to 30% too narrow, by our tests."], "caution": "Some of these results are doubtful; see the notes after them.", "structure": {"cell": {"a": 11.953, "c": 4.64}, "sites": [["Sn", "9b", 0.0962, 0.5488, 0], ["P", "3a", 0, 0, 0.8362], ["O", "3a", 0, 0, 0.5008], ["O", "9b", 0.0853, 0.9447, 0.9357], ["F", "9b", 0.1315, 0.3966, 0.055]], "relaxed_in": "r²SCAN", "starting_structure": "a measured one from the Crystallography Open Database"}, "values": {"highest_mode_slope_cm-1_per_GPa": 10.2, "highest_mode_gruneisen_parameter": 0.17, "least_gruneisen_parameter_of_modes_from_50_cm-1": null, "modes": [{"frequency_cm-1": 61, "symmetry": "E", "allowed_in": "Raman and infrared", "gruneisen_parameter": 1.4, "slope_cm-1_per_GPa": 5.1, "kinetic_energy_and_motion": "Sn 74%, O 15%"}, {"frequency_cm-1": 76, "symmetry": "A", "allowed_in": "Raman and infrared", "gruneisen_parameter": null, "slope_cm-1_per_GPa": null, "kinetic_energy_and_motion": "O 71%, Sn 23%; turns PO₄ groups"}, {"frequency_cm-1": 86, "symmetry": "E", "allowed_in": "Raman and infrared", "gruneisen_parameter": 1.0, "slope_cm-1_per_GPa": 5.0, "kinetic_energy_and_motion": "F 50%, Sn 45%"}, {"frequency_cm-1": 96, "symmetry": "A", "allowed_in": "Raman and infrared", "gruneisen_parameter": 0.4, "slope_cm-1_per_GPa": 2.1, "kinetic_energy_and_motion": "Sn 57%, F 41%"}, {"frequency_cm-1": 112, "symmetry": "A", "allowed_in": "Raman and infrared", "gruneisen_parameter": 0.4, "slope_cm-1_per_GPa": 2.3, "kinetic_energy_and_motion": "Sn 76%"}, {"frequency_cm-1": 113, "symmetry": "E", "allowed_in": "Raman and infrared", "gruneisen_parameter": 0.4, "slope_cm-1_per_GPa": 2.7, "kinetic_energy_and_motion": "Sn 50%, F 27%, O 19%"}, {"frequency_cm-1": 166, "symmetry": "E", "allowed_in": "Raman and infrared", "gruneisen_parameter": 0.8, "slope_cm-1_per_GPa": 7.3, "kinetic_energy_and_motion": "F 43%, O 34%"}, {"frequency_cm-1": 200, "symmetry": "A", "allowed_in": "Raman and infrared", "gruneisen_parameter": 0.32, "slope_cm-1_per_GPa": 3.7, "kinetic_energy_and_motion": "F 80%"}, {"frequency_cm-1": 215, "symmetry": "E", "allowed_in": "Raman and infrared", "gruneisen_parameter": 0.27, "slope_cm-1_per_GPa": 3.3, "kinetic_energy_and_motion": "F 64%, Sn 22%"}, {"frequency_cm-1": 224, "symmetry": "A", "allowed_in": "Raman and infrared", "gruneisen_parameter": 0.49, "slope_cm-1_per_GPa": 6.4, "kinetic_energy_and_motion": "F 62%, Sn 28%"}, {"frequency_cm-1": 258, "symmetry": "E", "allowed_in": "Raman and infrared", "gruneisen_parameter": 0.51, "slope_cm-1_per_GPa": 7.6, "kinetic_energy_and_motion": "O 70%, Sn 17%; turns PO₄ groups"}, {"frequency_cm-1": 268, "symmetry": "A", "allowed_in": "Raman and infrared", "gruneisen_parameter": -0.49, "slope_cm-1_per_GPa": -7.5, "kinetic_energy_and_motion": "O 49%, Sn 29%, P 19%; shifts PO₄ groups"}, {"frequency_cm-1": 375, "symmetry": "A", "allowed_in": "Raman and infrared", "gruneisen_parameter": 0.24, "slope_cm-1_per_GPa": 5.1, "kinetic_energy_and_motion": "F 88%; stretches Sn–F"}, {"frequency_cm-1": 393, "symmetry": "E", "allowed_in": "Raman and infrared", "gruneisen_parameter": 0.11, "slope_cm-1_per_GPa": 2.5, "kinetic_energy_and_motion": "O 81%, F 16%; bends PO₄ groups"}, {"frequency_cm-1": 425, "symmetry": "E", "allowed_in": "Raman and infrared", "gruneisen_parameter": -0.1, "slope_cm-1_per_GPa": -2.5, "kinetic_energy_and_motion": "F 68%, O 22%; stretches Sn–F"}, {"frequency_cm-1": 544, "symmetry": "A", "allowed_in": "Raman and infrared", "gruneisen_parameter": 0.12, "slope_cm-1_per_GPa": 3.8, "kinetic_energy_and_motion": "O 73%, P 27%; bends PO₄ groups"}, {"frequency_cm-1": 574, "symmetry": "E", "allowed_in": "Raman and infrared", "gruneisen_parameter": 0.0, "slope_cm-1_per_GPa": 0.1, "kinetic_energy_and_motion": "O 70%, P 28%; bends PO₄ groups"}, {"frequency_cm-1": 938, "symmetry": "A", "allowed_in": "Raman and infrared", "gruneisen_parameter": 0.03, "slope_cm-1_per_GPa": 1.4, "kinetic_energy_and_motion": "O 76%, P 23%; stretches P–O"}, {"frequency_cm-1": 990, "symmetry": "A", "allowed_in": "Raman and infrared", "gruneisen_parameter": 0.12, "slope_cm-1_per_GPa": 6.7, "kinetic_energy_and_motion": "O 82%, P 18%; stretches P–O"}, {"frequency_cm-1": 1045, "symmetry": "E", "allowed_in": "Raman and infrared", "gruneisen_parameter": 0.17, "slope_cm-1_per_GPa": 10.2, "kinetic_energy_and_motion": "O 59%, P 40%; stretches P–O antisymmetrically"}], "bulk_modulus_GPa": 17, "percent_change_of_axes_for_1_percent_of_volume": {"a": 0.41, "c": 0.19}}, "ground_state": {"method": "r²SCAN", "program": "dft", "energy_above_hull_meV_per_atom": 0, "magnetic_order": "none"}, "notes_on_the_results": {"notes": ["The line at 76 cm⁻¹ moves too unevenly on the two sides to have a single slope. Squeezing and stretching give Grüneisen parameters of 3.08 and −1.64. Any other figure for such a line is the mean of the two sides', and counts as no value.", "Its harmonic spectrum, by frozen waves, leaves it unsettled whether any mode is imaginary. The lowest came out at 3i cm⁻¹ at q = (1/6, 2/3, 1/2)."]}, "run_times": {"this_property": ["r²SCAN relaxation in a fixed cell, 5 runs (11 atoms, 200 k-points): from 9 s (3 steps) to 15 s (6 steps) on 16 vCPUs (AMD EPYC), summing to 60 s.", "r²SCAN DFPT Γ-point phonons with their ground state, 3 runs (11 atoms, 54 k-points): 16 to 20 s each on 16 vCPUs (AMD EPYC), summing to 53 s.", "Together these used 30 vCPU-minutes."]}}